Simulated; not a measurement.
{"formula": "Ni2FeSi", "space_group": "P4/mmm", "property": "relaxed structure and formation energy", "method": {"name": "r²SCAN", "program": "dft", "known_error": "On magnetic metals in our tests, it missed measured formation enthalpies by 0.08 eV per atom and volumes by 2% on average. Its competing phases and elements may have used any of our builds. Put on one zero, their energies agreed within 0.13 meV per atom in nine of ten, but about one magnetic run in fifty ended in another state."}, "notes": ["A learned potential took the relaxation's first steps, and DFT finished it. No distortion of lower symmetry was looked for, except any that an order of spins or orbitals brings, so the crystal may be unstable against one.", "The hull is built from a list of measured and predicted phases of these elements, in the same method. Most of those were relaxed by a learned potential and then loosely by DFT, which in a few left the potential's cell as it was.", "In our tests the cohesive energies of 22 transition metals missed by 0.4 eV per atom on average, and a compound carries its elements' errors in proportion.", "The states at the Fermi level are averaged over about 0.1 eV.", "r²SCAN puts the magnetic metals Cr, Fe and Co too low in energy beside many of their compounds, so one that has been made can seem unstable, most of all where that element is among its competing phases. In our tests, the formation energies of CoSb, Co₂P, Zr₂Co, HfCo₂, FeGe, FeSi and Cr₃Si lay about 0.1 to 0.2 eV per atom above measured ones, but those of Pt's alloys with Cr or Fe (CrPt₃, FePt, FePt₃ and Fe₃Pt) lay about as far below.", "r²SCAN can give a metal moments that are too large, or that the real one lacks, and can choose the wrong order."], "structure": {"cell": {"a": 3.504, "c": 3.529}, "sites": [["Ni", "2e", 0, 0.5, 0.5], ["Fe", "1a", 0, 0, 0], ["Si", "1c", 0.5, 0.5, 0]], "relaxed_in": "r²SCAN", "before_relaxation": {"source": "a calculated one from the Alexandria database", "space_group": "P4/mmm", "cell": {"a": 3.51, "c": 3.571}, "sites": [["Ni", "2e", 0, 0.5, 0.5], ["Fe", "1a", 0, 0, 0], ["Si", "1c", 0.5, 0.5, 0]]}}, "values": {"formation_energy_eV_per_atom": -0.316, "energy_above_hull_meV_per_atom": 84, "cohesive_energy_eV_per_atom": 4.98, "band_gap_eV": 0.0, "states_at_fermi_level_per_eV_per_atom": 0.35, "unenhanced_sommerfeld_coefficient_mJ_per_K2_per_mol_of_atoms": 0.83, "density_g_per_cm3": 7.72, "volume_Å3_per_atom": 10.83, "magnetic_order": "antiferromagnetic", "kind_of_order_is_decided_in_this_method": true, "net_moment_μB_per_formula_unit": 0.0, "dimensions_of_bonding": 3, "is_polar": false, "nearest_neighbours_Å": {"Fe–Si": 2.48, "Ni–Ni": 2.48}, "neighbours": {"Ni": "4 Ni at 2.48 Å, 4 Fe at 2.49 Å and 4 Si at 2.49 Å [cuboctahedron]", "Fe": "4 Si at 2.48 Å and 8 Ni at 2.49 Å [cuboctahedron]", "Si": "4 Fe at 2.48 Å and 8 Ni at 2.49 Å [cuboctahedron]"}, "shortest_distances_of_other_pairs_Å": {"Fe–Fe": 3.5, "Si–Si": 3.5}, "lowest_mixture_of_other_formulas": [{"formula": "Ni2Si", "space_group": "Pnma", "share_of_atoms": 0.721, "formation_energy_eV_per_atom": -0.529, "structure_is_from": "the Materials Project"}, {"formula": "Fe8Ni", "space_group": "I4/mmm", "share_of_atoms": 0.173, "formation_energy_eV_per_atom": -0.044, "structure_is_from": "Alexandria"}, {"formula": "Fe10Si", "space_group": "C2/m", "share_of_atoms": 0.106, "formation_energy_eV_per_atom": -0.097, "structure_is_by_analogy": true}], "energy_above_that_mixture_meV_per_atom": 84}, "notes_on_the_results": {"notes": ["The formation energy is relative to ferromagnetic fcc Ni, ferromagnetic bcc Fe and diamond Si.", "Another structure of this formula, one built by analogy in space group Fm-3m, lies 10 meV per atom above the crystal."]}, "run_times": {"relaxation_and_ground_state": ["The learned potential PET-OMat, first guess at the structure, which DFT may not use (4 atoms): 7 s on 4 vCPUs (Intel Xeon).", "r²SCAN single point, 15 runs: from 6 s (4 atoms, 686 k-points, light settings) to 26 s (16 atoms, 196 k-points, spin-polarised, light settings) on 4 vCPUs (AMD EPYC), summing to 2.7 min.", "r²SCAN single point (8 atoms, 2,400 k-points, spin-polarised): 15 s on 16 vCPUs (AMD EPYC).", "r²SCAN relaxation (4 atoms, 864 k-points, spin-polarised, 5 steps): 15 s on 4 vCPUs (AMD EPYC).", "r²SCAN relaxation, 3 runs (spin-polarised): from 11 s (8 atoms, 432 k-points, 5 steps) to 23 s (8 atoms, 2,400 k-points, 5 steps) on 16 vCPUs (AMD EPYC), summing to 53 s.", "r²SCAN single point with band energies (8 atoms, 2,400 k-points, bands at 242 k-points, spin-polarised): 17 s on 16 vCPUs (AMD EPYC).", "Together these used 35 vCPU-minutes."]}}